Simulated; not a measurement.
{"material": "amorphous Zn₄₆Al₃₀In₁₇Hf₇ oxide", "family": "amorphous oxide semiconductors", "design": {"base": "Zn", "second": "Hf", "second_percent": 7, "third": "In", "third_percent": 17, "fourth": "Al", "fourth_percent": 30}, "nominal_atomic_percent": {"Al": 13.02, "Hf": 3.04, "In": 7.38, "O": 56.62, "Zn": 19.96}, "method": "One cell of this glass, which learned potentials quenched from the melt and DFT then relaxed. One cell's values scatter about the glass's. Springs kept the hot anions from pairing. So fast a quench leaves more disorder than a real glass has, and the composition may really crystallise or unmix. VASP then calculated the cells in r²SCAN+rVV10 at one k-point, without spin. A cell counts as relaxed if no force is over 0.15 eV/Å. A learned potential proposes how the ions follow a strain or a field, and directions in which it slides are pinned. That can leave one cell's modulus a fifth too high. The moduli are Voigt's averages, an upper bound. Neighbours are counted within 1.32 times the cation's usual distance to its three nearest anions, and their means are over the cations. The mean bond length averages each kind of bond's median. The formation energy is from the elements' crystals and molecules, whose runs had their own cutoff and k-meshes, with no correction. The electrons' responses are plain r²SCAN's. The spectrum is of independent electrons on a finer mesh, with the empty bands raised by HSE06's shift. Tauc's line is fitted where α is 30,000 to 200,000 per cm, and no gap is given where it ends well below the cells' lowest transitions. The index is at 633 nm, from ε∞ in a finite field, with that spectrum's dispersion.", "check_against_measurements": {"summary": "Against measurements on dense films and bulk glasses of oxides and oxynitrides, this method's mean error, and its root-mean-square error in a change, were: density 1% low and 5% (45 cases); Young's modulus 18% low and 21% (29 cases); index 1% high and 3% (34 cases); dielectric constant κ 3% low and 37% (76 cases); Tauc gap 13% low and 23% (31 cases, and 1 with no value). Over amorphous materials of all sorts, they were 1% high and 2% for 50 bond lengths, and 1% high and 13% for 53 coordination numbers. No formation energy or thermal conductivity was compared.", "properties": {"density": {"bar": "met", "least_change_taken_as_resolved": "12%"}, "Young's modulus": {"bar": "missed, with an error in a change of 21% (23% among films), against a bar of 11% and 64% for predicting no change", "least_change_taken_as_resolved": "26%"}, "refractive index": {"bar": "missed, with an error in a change of 4.1% among films, against a bar of 3.5% and 19% for predicting no change", "least_change_taken_as_resolved": "7%"}, "dielectric constant κ": {"bar": "missed, with an error in a change of 37% (45% among films), against a bar of 15% and 90% for predicting no change", "least_change_taken_as_resolved": "57%"}, "mean bond length": {"bar": "missed, with an error in a change of 2.7% among films, against a bar of 2% and 22% for predicting no change", "least_change_taken_as_resolved": "4%"}, "mean coordination number": {"bar": "missed, with an error in a change of 13% (15% among films), against a bar of 10% and 69% for predicting no change", "least_change_taken_as_resolved": "17%"}}}, "atoms_in_the_cell": {"Al": 13, "Hf": 3, "In": 7, "O": 56, "Zn": 20}, "density_g_per_cm3": 5.373, "youngs_modulus_gpa": 97.85, "mean_coordination": 4.558, "mean_bond_length_angstrom": 1.974, "formation_energy_ev_per_atom": -2.331, "static_dielectric_constant": 14.678, "refractive_index": 1.902, "bulk_modulus_gpa": 107.921, "shear_modulus_gpa": 36.271, "electronic_dielectric_constant": 3.503, "hse06_gap_between_levels_at_gamma_ev": 3.448, "failures": [], "structure_from_the_learned_potential": {"cubic_cell_side_angstrom": 10.651, "positions_angstrom": {"Al": [[10.073, 3.499, 8.163], [7.868, 7.316, 6.257], [6.13, 7.763, 8.767], [8.888, 7.953, 3.502], [0.911, 0.901, 7.595], [10.305, 5.52, 10.527], [2.97, 1.765, 9.78], [8.968, 4.571, 5.503], [5.333, 8.122, 2.113], [5.357, 0.413, 0.451], [3.21, 10.479, 5.389], [6.18, 4.684, 5.068], [2.397, 6.205, 1.503]], "Hf": [[10.086, 8.74, 8.654], [7.887, 2.923, 0.026], [2.605, 0.543, 2.197]], "In": [[4.009, 5.22, 9.752], [8.898, 2.235, 3.42], [7.864, 9.711, 0.504], [0.106, 1.309, 0.205], [0.307, 8.839, 1.179], [1.092, 2.483, 5.109], [0.236, 5.59, 3.368]], "O": [[3.663, 4.777, 1.107], [5.754, 3.585, 6.418], [3.298, 3.343, 9.093], [9.597, 2.48, 9.501], [10.443, 7.322, 10.22], [0.733, 2.678, 7.292], [7.116, 1.291, 3.367], [7.722, 4.19, 4.224], [4.526, 0.921, 5.09], [1.909, 0.657, 6.189], [4.356, 0.735, 9.752], [4.581, 1.068, 1.901], [10.277, 8.563, 4.432], [5.09, 3.844, 3.779], [6.354, 6.672, 1.793], [5.065, 6.087, 4.883], [9.104, 6.373, 2.708], [2.13, 2.015, 0.713], [1.211, 8.202, 7.888], [10.14, 10.518, 7.587], [4.641, 8.663, 8.802], [4.064, 9.193, 6.234], [9.213, 7.821, 7.202], [7.035, 0.962, 0.208], [8.851, 3.465, 6.899], [2.413, 9.97, 3.883], [9.854, 10.027, 10.326], [6.863, 3.238, 8.992], [3.077, 5.879, 7.89], [1.194, 7.385, 2.321], [10.218, 3.665, 4.267], [1.563, 0.867, 9.18], [2.408, 9.655, 0.834], [6.455, 8.023, 7.066], [3.81, 7.228, 2.29], [9.354, 2.353, 1.424], [2.133, 2.132, 3.359], [7.005, 0.422, 6.866], [7.597, 7.938, 4.666], [0.846, 5.061, 1.095], [5.924, 6.051, 9.25], [2.244, 7.215, 5.359], [7.611, 8.162, 9.703], [8.635, 5.004, 0.052], [2.269, 5.184, 3.205], [0.49, 0.165, 2.079], [8.902, 9.003, 2.09], [6.742, 3.755, 1.46], [9.919, 1.022, 4.865], [2.703, 6.871, 10.444], [7.474, 5.596, 6.286], [5.681, 9.329, 0.848], [2.706, 3.768, 5.707], [5.314, 9.034, 3.598], [10.092, 5.917, 5.388], [0.17, 4.959, 8.883]], "Zn": [[6.638, 4.778, 7.88], [5.475, 7.933, 5.164], [5.929, 0.08, 4.055], [2.401, 4.0, 7.562], [8.8, 0.302, 6.272], [7.687, 5.148, 2.441], [0.348, 7.535, 5.942], [5.498, 9.961, 7.352], [6.94, 2.262, 7.324], [4.858, 5.376, 2.551], [3.148, 5.518, 4.953], [0.233, 10.257, 3.942], [7.354, 6.428, 0.109], [4.297, 2.76, 5.29], [3.125, 7.723, 7.103], [3.432, 8.783, 10.224], [1.47, 6.519, 8.913], [5.781, 2.494, 2.59], [2.227, 3.578, 1.95], [2.544, 8.035, 3.621]]}}, "structure_relaxed_by_dft": {"cubic_cell_side_angstrom": 10.636, "positions_angstrom": {"Al": [[10.05, 3.494, 8.148], [7.854, 7.309, 6.244], [6.123, 7.761, 8.749], [8.868, 7.946, 3.492], [0.905, 0.894, 7.588], [10.291, 5.513, 10.522], [2.967, 1.757, 9.767], [8.953, 4.562, 5.49], [5.333, 8.106, 2.101], [5.35, 0.404, 0.44], [3.208, 10.464, 5.382], [6.167, 4.681, 5.06], [2.399, 6.198, 1.498]], "Hf": [[10.062, 8.728, 8.649], [7.867, 2.923, 0.021], [2.606, 0.537, 2.2]], "In": [[4.007, 5.212, 9.736], [8.9, 2.224, 3.41], [7.862, 9.703, 0.491], [0.106, 1.306, 0.208], [0.305, 8.822, 1.185], [1.075, 2.478, 5.107], [0.249, 5.591, 3.38]], "O": [[3.658, 4.77, 1.097], [5.739, 3.586, 6.411], [3.291, 3.335, 9.088], [9.574, 2.477, 9.486], [10.427, 7.311, 10.216], [0.725, 2.669, 7.285], [7.115, 1.3, 3.385], [7.706, 4.192, 4.214], [4.52, 0.921, 5.077], [1.91, 0.648, 6.188], [4.35, 0.723, 9.725], [4.582, 1.055, 1.895], [10.246, 8.551, 4.436], [5.08, 3.839, 3.777], [6.357, 6.664, 1.788], [5.056, 6.082, 4.887], [9.103, 6.365, 2.704], [2.135, 2.007, 0.716], [1.216, 8.202, 7.901], [10.12, 10.497, 7.578], [4.628, 8.651, 8.781], [4.064, 9.18, 6.217], [9.201, 7.795, 7.194], [7.023, 0.967, 0.204], [8.836, 3.44, 6.873], [2.406, 9.95, 3.882], [9.842, 10.015, 10.308], [6.848, 3.252, 8.974], [3.089, 5.864, 7.877], [1.199, 7.374, 2.329], [10.201, 3.666, 4.252], [1.559, 0.859, 9.174], [2.399, 9.647, 0.834], [6.446, 8.017, 7.049], [3.813, 7.217, 2.275], [9.336, 2.355, 1.416], [2.125, 2.119, 3.364], [6.993, 0.424, 6.867], [7.576, 7.919, 4.651], [0.853, 5.054, 1.094], [5.916, 6.057, 9.244], [2.234, 7.204, 5.366], [7.616, 8.161, 9.667], [8.621, 4.995, 0.054], [2.278, 5.178, 3.201], [0.488, 0.169, 2.08], [8.885, 8.989, 2.082], [6.718, 3.757, 1.452], [9.915, 1.023, 4.865], [2.699, 6.861, 10.424], [7.468, 5.585, 6.272], [5.679, 9.308, 0.831], [2.679, 3.762, 5.695], [5.295, 9.027, 3.577], [10.092, 5.897, 5.393], [0.158, 4.953, 8.871]], "Zn": [[6.616, 4.793, 7.865], [5.459, 7.93, 5.152], [5.923, 0.078, 4.04], [2.4, 3.983, 7.551], [8.782, 0.298, 6.255], [7.686, 5.14, 2.431], [0.344, 7.53, 5.954], [5.482, 9.959, 7.34], [6.945, 2.27, 7.305], [4.853, 5.356, 2.538], [3.147, 5.511, 4.957], [0.247, 10.238, 3.948], [7.353, 6.429, 0.103], [4.275, 2.759, 5.285], [3.126, 7.72, 7.112], [3.41, 8.766, 10.196], [1.465, 6.497, 8.892], [5.773, 2.491, 2.59], [2.229, 3.569, 1.954], [2.56, 8.012, 3.629]]}}, "run_times": ["melt and quench on the learned potential PET-MAD-S 1.6 (with VASP's single points, to correct its pressure), 6 runs (97 to 99 atoms): 2,785 to 5,234 s each on 16 vCPUs (AMD EPYC).", "r²SCAN+rVV10 relaxation in VASP, 6 runs (97 to 99 atoms): 451 to 3,749 s each on 16 vCPUs (AMD EPYC, Intel Xeon).", "r²SCAN response to a field in VASP, 4 runs (97 to 99 atoms): 1,046 to 1,882 s each on 16 vCPUs (AMD EPYC, Intel Xeon).", "r²SCAN+rVV10 force constants in VASP, 4 runs (97 to 99 atoms): 1,126 to 1,796 s each on 16 vCPUs (AMD EPYC, Intel Xeon).", "r²SCAN+rVV10 elastic constants in VASP, 6 runs (97 to 99 atoms): 1,496 to 4,586 s each on 16 vCPUs (AMD EPYC, Intel Xeon).", "HSE06 levels in VASP, 4 runs (97 to 99 atoms): 313 to 390 s each on 16 vCPUs (AMD EPYC, Intel Xeon).", "r²SCAN optical spectrum in VASP, 4 runs (97 to 99 atoms): 816 to 1,779 s each on 16 vCPUs (AMD EPYC, Intel Xeon)."]}